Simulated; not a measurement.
{"formula": "USi2", "space_group": "I4_1/amd", "property": "relaxed structure and ground state", "method": {"name": "HSEsol", "program": "dft", "in_general": "The crystal is relaxed with density functional theory in a plane-wave PAW code, using HSEsol, a hybrid of PBEsol with a quarter of exact exchange at short range, with spin. DFT starts from a learned potential's guess (PET-MAD or PET-OMat) where that lies near the starting structure, and from the starting structure too where the guess goes far. A few collinear magnetic orders are tried wherever a moment survives, and the relaxation keeps the starting symmetry unless such an order lowers it. All this is at 0 K, for perfectly ordered crystals, without zero-point energy, spin–orbit coupling, a Hubbard U or long-range dispersion forces. Here r²SCAN relaxes each crystal first and searches its magnetic orders. HSEsol then relaxes it again on a coarser k-mesh, and its energy is corrected to the usual mesh by the change that r²SCAN shows between the two. In HSE06, where we tested it, that leaves an error of about 2 meV per atom in an insulator, and up to 20 in a metal. Where both functionals give a crystal no moments and a gap of over 0.15 eV, and r²SCAN shows that the coarser mesh displaces its structure, that is corrected in the same way.", "caveats": ["Elemental U has several states of the f electrons in HSEsol, and we haven't checked that the lowest is found. So a formation energy is less sure than usual.", "The moments on uranium are the spins alone, without the orbital moment, which opposes the spin and is usually as large or larger. The real moments on uranium, and their order, may be quite different, and in many such metals they vanish.", "HSEsol keeps HSE06's screening length, which HSE06's authors chose partly by its agreement with 13 solids' measured band gaps.", "Real samples usually lack some of their Si. This is the ideal structure, with none missing."]}, "notes": ["The moments on uranium are the spins alone, without the orbital moment, which opposes the spin and is usually as large or larger. The real moments on uranium, and their order, may be quite different, and in many such metals they vanish.", "Uranium has no stable isotope, so this crystal is radioactive.", "HSEsol began from r²SCAN's result, and ran on a coarser k-mesh. Its energy is corrected to the usual mesh by the change that r²SCAN shows between the two, which in a metal leaves it uncertain by 5 to 20 meV per atom.", "Elemental U has several states of the f electrons in HSEsol, and we haven't checked that the lowest is found. So a formation energy is less sure than usual."], "caution": "Some of these results are doubtful; see the notes after them.", "values": {"volume_Å3_per_atom": 18.38, "density_g_per_cm3": 8.86, "formation_energy_eV_per_atom": -0.533, "band_gap_eV": 0.0, "magnetic_order": "antiferromagnetic", "net_spin_moment_μB_per_formula_unit": 0.0, "largest_atomic_spin_moment_μB": 2.25}, "structure": {"origin_choice": 2, "cell": {"a": 3.895, "c": 14.537}, "sites": [["U", "4a", 0, 0.75, 0.125], ["Si", "8e", 0, 0.25, 0.2934]], "relaxed_in": "HSEsol", "starting_structure": "a calculated one from the Materials Project", "before_relaxation": {"left_out_as_compressed": true, "compared_with": "the relaxed cell, which is over 3% larger"}}, "notes_on_the_results": {"notes": ["Relaxed USi₂: space group I4_1/amd, 6 atoms in the primitive cell, 18.38 Å³ per atom, 8.86 g/cm³", "Neighbours: U has 12 Si (8 at 3.00 and 4 at 3.13 Å). Si has 3 Si (2 at 2.32 and 1 at 2.37 Å) and 6 U (4 at 3.00 and 2 at 3.13 Å). The shortest U–U distance is 3.90 Å.", "Formation energy: −0.533 eV per atom, from α-U (space group Cmcm) and Si (space group Fd-3m).", "Magnetism: antiferromagnetic, with no net moment. Spins are opposed in half of the U–U pairs at 3.90 Å and in 1/4 at 4.12 Å. The spins form (112) layers 2.6 Å apart, two up and two down. The moments within atomic spheres, whose radii are about 0.4 of each atom's shortest bond and so grow with it, are U ±2.25 μB. This order is the lowest that a search in r²SCAN found from eight collinear starts. In r²SCAN itself, the best order with opposed spins lies 2.0 meV per U below parallel spins.", "A second start, with a U on the open shells, didn't converge in at least one of the states that were compared. So a lower state may have been missed, which can lie 0.2 eV per atom below this one.", "This order strains the crystal by up to 1.2% and shifts atoms by up to 0.01 Å, which is averaged out in the structure above.", "r²SCAN had relaxed the crystal to 18.70 Å³ per atom.", "Band gap (HSEsol): none, so it is a metal."]}, "run_times": {"this_calculation": ["r²SCAN single point, 8 runs (6 atoms): from 6 s (400 k-points, light settings) to 37 s (800 k-points, spin-polarised) on 4 vCPUs (AMD EPYC), summing to 2.5 min.", "r²SCAN single point, 15 runs (spin-polarised): from 20 s (12 atoms, 288 k-points, light settings) to 5.5 min (24 atoms, 288 k-points) on 16 vCPUs, summing to 36 min.", "r²SCAN relaxation, 5 runs (spin-polarised): from 28 s (6 atoms, 400 k-points, 6 steps) to 6.2 min (24 atoms, 96 k-points, 8 steps) on 16 vCPUs (AMD EPYC), summing to 17 min.", "HSEsol single point, 3 runs (24 atoms, 64 k-points, spin-polarised): 38 to 63 min each on 32 vCPUs (AMD EPYC), summing to 2.5 h.", "PBEsol+U single point, with its SCF unconverged (24 atoms, 9 k-points, spin-polarised): 4.5 min on 4 vCPUs (AMD EPYC).", "PBEsol+U single point, 4 runs (24 atoms, 9 k-points, spin-polarised): 20 s to 5.8 min each on 4 vCPUs (AMD EPYC), summing to 7.8 min.", "PBEsol+U single point (24 atoms, 9 k-points, spin-polarised): 4.0 min on 16 vCPUs (AMD EPYC).", "PBEsol+U search for the lowest filling of the orbitals, 2 runs (24 atoms, 9 k-points, spin-polarised, light settings): 2.6 to 7.0 min each on 4 vCPUs (AMD EPYC).", "HSEsol single point, with its SCF unconverged, 2 runs (24 atoms, 64 k-points, spin-polarised): 4.8 to 7.5 min each on 32 vCPUs (AMD EPYC).", "HSEsol relaxation, 2 runs (24 atoms, 64 k-points, spin-polarised): 79 min (5 steps) and 2.4 h (6 steps) on 32 vCPUs.", "Together these used 222 vCPU-hours."]}}